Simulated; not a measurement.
{"material": "amorphous SiO₂/largely crystalline HfO₂ with an oxide layer of 50% Be and 50% V", "family": "dipole layers between amorphous silica and largely crystalline hafnia", "design": {"dopant": "V", "codopant": "Be", "share": 50}, "added_cations_1e14_per_cm2": {"Be": 3.63, "V": 3.63}, "method": "Learned potentials made this structure. NEP89 quenched the two films, and PET-MAD relaxed them, and then, with every mass set to 25 u, melted the middle of the stack at 5000 K, held it at 3200 K for 4.5 ps, cooled it to 1400 K in 9 ps and then to 100 K, and relaxed it. r²SCAN at 500 eV (PAW, Γ point, dipole correction) then relaxed it for up to 12 steps, towards 0.12 eV/Å. Atoms tagged 0 stayed where the potentials put them, and those tagged 2 moved as one body. The undoped stacks' and crystalline oxides' values were calculated beforehand in the DFT code, with the same PAW files. A threshold shift is the vacuum step of a blank, which is the same stack with a layer of HfO₂, less this stack's.", "check_against_measurements": "This method missed its check: for six elements, differences between mean shifts were 0.32 V off, where 0.25 was allowed and predicting no change gives 0.44. That supports a large change's direction, and not its size. The other quantities are unchecked. No measured shift was compared for Be. No measured shift was compared for V.", "limits": "There is no silicon channel, gate metal or fixed charge, and the layer was put at the interface by hand. The potentials have no explicit long-range electrostatics. PET-MAD's energies favour large dipoles more than r²SCAN's do, so it probably exaggerates differences between layers. The slab's free faces can set its gap. The melt's height is fixed by an assumed volume for each oxide, which the added thickness mostly repeats.", "note": "This is one small glass. Its step scatters from glass to glass by 0.6 to 1.2 V, depending on the layer, so only the mean of many is a prediction. A state's shares are as the DFT code divides it among the atoms, and another division would give other shares.", "zero_of_the_shifts": "The blank only adds HfO₂ to HfO₂, which should shift nothing, yet its vacuum step lies 0.26 ± 0.05 V from that of the stack with no layer, for an unknown cause. So the zero of these shifts is unsure by about that much, and those from the blank were mostly more negative than the measured ones.", "threshold_shift_of_all_cells_V": {"mean": 0.004, "standard_error": 0.084, "cells": 123, "mean_from_the_stack_with_no_layer": 0.261}, "r2SCAN": {"vacuum_step_hafnia_less_silica_eV": -2.346, "slab_gap_eV": 1.978, "highest_filled_state_shares": {"O": 0.95, "Si": 0.04, "Hf": 0.0, "Be": 0.0, "V": 0.01}, "lowest_empty_state_shares": {"O": 0.27, "Si": 0.01, "Hf": 0.01, "Be": 0.0, "V": 0.7}, "threshold_shift_V": 1.579, "largest_force_left_eV_per_angstrom": 0.107, "dopants": {"Be": {"effective_coordination_number": 3.28, "oxygen_bond_angstrom": 1.581, "share_of_its_oxygens_on_Si": 0.46, "share_of_its_oxygens_on_Hf": 0.62}, "V": {"effective_coordination_number": 3.85, "oxygen_bond_angstrom": 1.713, "share_of_its_oxygens_on_Si": 0.38, "share_of_its_oxygens_on_Hf": 0.5}}, "Si_O_Si_bridges": 42, "oxygens_on_one_Si": 13, "O_O_bonds": 0}, "structure_from_the_learned_potentials": {"cell_angstrom": [10.5, 10.5, 29.0], "elements": "O Si Si O O Si Si O O Si O O O O O O Si Si O O O O O Si O O O O O Si O O Si Si Si O O O O O Si O Si O O Si O Si O O O O O O Si Si Si O Si O Si O O O O O Si Si Si O O O O O Hf O O O O O Hf O Hf O Hf O O O O Hf O O O O O Hf O Hf Hf O Hf O O Hf Hf O O O O Hf O O Hf O O Hf Hf O Hf Hf O Hf Hf O O O Hf O O O O Hf O Hf O O Hf Hf O O O O O O Be Be O O O V O Be O V V O O O O O V O O O Be O", "tags": "1000100101101101111100110000111110100111001011001001100111001011001001112222122121212212112222211222212112121122122112121111112121122112221111111111111111111111111111", "positions_angstrom": [[9.101, 3.165, 10.566], [0.858, 0.258, 6.638], [0.683, 7.931, 6.29], [0.767, 7.976, 7.92], [10.291, 0.132, 12.144], [5.648, 7.048, 6.545], [1.409, 3.101, 6.703], [7.867, 5.476, 12.096], [6.904, 7.275, 5.493], [3.788, 1.112, 11.551], [9.239, 8.874, 13.353], [8.52, 2.298, 8.166], [3.954, 2.6, 12.316], [3.8, 7.882, 11.894], [2.857, 6.079, 8.01], [5.227, 0.337, 11.558], [9.819, 8.147, 14.631], [9.514, 1.238, 13.101], [10.402, 4.858, 12.141], [2.251, 8.838, 9.876], [10.346, 3.455, 6.445], [1.143, 9.414, 5.756], [10.475, 2.504, 12.862], [9.395, 9.183, 11.597], [4.306, 6.373, 5.889], [8.108, 4.556, 6.944], [7.948, 8.412, 7.577], [8.141, 2.042, 5.693], [8.005, 1.736, 12.878], [7.862, 2.729, 9.58], [9.611, 0.794, 14.667], [2.083, 6.37, 10.602], [4.891, 6.75, 11.493], [8.178, 8.204, 5.956], [6.629, 0.082, 10.754], [1.36, 10.481, 8.161], [1.685, 6.778, 5.762], [3.345, 1.578, 10.03], [6.275, 9.549, 9.534], [2.611, 0.334, 12.259], [8.206, 0.493, 6.246], [6.148, 6.028, 7.693], [8.219, 0.776, 15.493], [6.993, 0.261, 7.341], [1.274, 3.054, 10.756], [2.304, 7.903, 11.205], [1.627, 2.932, 8.29], [8.802, 3.104, 6.769], [10.154, 9.397, 10.024], [5.395, 8.51, 7.274], [6.852, 3.969, 9.195], [7.005, 1.539, 10.165], [4.601, 6.341, 9.958], [9.749, 0.4, 6.76], [2.838, 5.842, 6.416], [2.436, 2.862, 9.674], [7.837, 6.675, 10.924], [7.91, 9.921, 11.454], [6.639, 9.308, 8.009], [1.596, 1.596, 6.07], [10.42, 3.347, 11.494], [2.412, 4.269, 6.13], [4.649, 5.455, 12.495], [3.414, 4.164, 18.901], [9.667, 7.594, 5.767], [8.064, 9.692, 5.251], [3.167, 5.74, 9.546], [0.899, 9.18, 9.011], [7.376, 5.182, 8.261], [8.077, 6.126, 9.411], [8.462, 4.136, 14.273], [3.368, 4.161, 9.729], [4.633, 6.562, 21.937], [4.303, 8.311, 23.748], [3.154, 10.061, 23.322], [7.111, 4.812, 23.702], [3.764, 5.867, 16.358], [9.556, 8.314, 23.745], [7.154, 10.065, 21.742], [1.096, 3.038, 17.884], [0.49, 1.312, 22.216], [0.712, 8.641, 15.32], [5.747, 4.811, 22.224], [3.938, 2.504, 16.864], [3.157, 3.061, 23.32], [1.859, 4.817, 23.698], [8.787, 8.015, 15.933], [7.16, 6.556, 21.74], [0.593, 10.254, 17.908], [7.171, 10.191, 19.719], [4.63, 3.062, 21.929], [4.629, 10.064, 21.938], [9.881, 6.565, 21.932], [1.858, 1.312, 23.688], [9.555, 4.817, 23.749], [2.043, 9.732, 19.446], [0.422, 8.635, 20.054], [8.41, 6.562, 23.325], [5.745, 1.314, 22.227], [9.553, 1.307, 23.744], [8.408, 3.063, 23.33], [9.012, 3.228, 17.997], [1.905, 3.066, 21.736], [2.138, 2.822, 19.676], [2.831, 4.074, 16.742], [7.16, 3.062, 21.744], [4.873, 6.435, 18.607], [9.881, 3.066, 21.94], [3.264, 1.142, 19.32], [7.704, 3.936, 16.415], [9.874, 10.062, 21.927], [7.114, 8.311, 23.694], [10.233, 5.039, 18.377], [1.905, 10.059, 21.735], [1.909, 6.561, 21.736], [7.477, 3.233, 19.668], [6.773, 6.467, 19.609], [4.299, 1.316, 23.748], [7.169, 8.98, 16.827], [3.157, 6.561, 23.323], [0.973, 4.766, 20.084], [4.974, 1.551, 18.217], [2.706, 6.131, 19.442], [9.084, 7.579, 11.276], [9.141, 5.326, 16.63], [0.694, 1.341, 20.036], [0.496, 4.816, 22.221], [8.434, 5.079, 19.56], [1.862, 8.314, 23.692], [5.949, 1.456, 20.081], [3.0, 8.052, 19.683], [8.408, 10.061, 23.324], [7.111, 1.316, 23.703], [9.965, 1.434, 18.34], [6.206, 8.369, 20.145], [4.301, 4.807, 23.743], [0.494, 8.315, 22.217], [5.743, 8.313, 22.224], [9.86, 6.542, 14.163], [6.454, 3.002, 17.948], [5.997, 4.689, 20.172], [8.486, 9.134, 18.725], [6.045, 10.347, 17.971], [3.274, 3.98, 14.664], [7.37, 2.764, 13.814], [8.821, 6.83, 17.057], [1.662, 5.714, 17.797], [9.846, 7.008, 18.282], [8.667, 0.57, 17.031], [1.554, 9.833, 16.414], [2.86, 9.415, 17.427], [9.815, 8.335, 19.017], [1.213, 8.522, 12.212], [5.246, 6.464, 16.862], [9.146, 5.307, 13.231], [6.24, 5.193, 16.167], [7.46, 2.212, 15.381], [1.882, 0.682, 15.649], [7.275, 6.998, 17.714], [8.501, 1.35, 19.722], [4.397, 3.903, 13.351], [6.407, 7.305, 11.381], [5.477, 8.018, 16.202], [7.172, 10.1, 15.203], [1.336, 10.072, 12.296], [5.92, 3.461, 13.824]]}, "structure_after_r2SCAN": {"cell_angstrom": [10.5, 10.5, 29.0], "elements": "O Si Si O O Si Si O O Si O O O O O O Si Si O O O O O Si O O O O O Si O O Si Si Si O O O O O Si O Si O O Si O Si O O O O O O Si Si Si O Si O Si O O O O O Si Si Si O O O O O Hf O O O O O Hf O Hf O Hf O O O O Hf O O O O O Hf O Hf Hf O Hf O O Hf Hf O O O O Hf O O Hf O O Hf Hf O Hf Hf O Hf Hf O O O Hf O O O O Hf O Hf O O Hf Hf O O O O O O Be Be O O O V O Be O V V O O O O O V O O O Be O", "tags": "1000100101101101111100110000111110100111001011001001100111001011001001112222122121212212112222211222212112121122122112121111112121122112221111111111111111111111111111", "positions_angstrom": [[9.138, 3.179, 10.553], [0.858, 0.258, 6.638], [0.683, 7.931, 6.29], [0.767, 7.976, 7.92], [10.363, 0.112, 12.128], [5.648, 7.048, 6.545], [1.409, 3.101, 6.703], [7.975, 5.468, 12.1], [6.904, 7.275, 5.493], [3.837, 1.1, 11.518], [9.344, 8.85, 13.349], [8.52, 2.298, 8.166], [4.02, 2.598, 12.274], [3.874, 7.87, 11.851], [2.857, 6.079, 8.01], [5.274, 0.333, 11.561], [10.02, 8.126, 14.58], [9.623, 1.228, 13.088], [10.507, 4.848, 12.087], [2.256, 8.84, 9.875], [10.346, 3.455, 6.445], [1.143, 9.414, 5.756], [10.548, 2.511, 12.834], [9.431, 9.177, 11.596], [4.306, 6.373, 5.889], [8.108, 4.556, 6.944], [7.948, 8.412, 7.577], [8.141, 2.042, 5.693], [8.103, 1.696, 12.902], [7.882, 2.739, 9.58], [9.784, 0.81, 14.656], [2.144, 6.355, 10.597], [4.953, 6.733, 11.45], [8.178, 8.204, 5.956], [6.674, 0.072, 10.76], [1.36, 10.481, 8.161], [1.685, 6.778, 5.762], [3.402, 1.554, 9.994], [6.311, 9.541, 9.545], [2.664, 0.335, 12.244], [8.206, 0.493, 6.246], [6.148, 6.028, 7.693], [8.402, 0.781, 15.493], [6.993, 0.261, 7.341], [1.334, 2.99, 10.744], [2.366, 7.888, 11.186], [1.627, 2.932, 8.29], [8.802, 3.104, 6.769], [10.169, 9.394, 10.031], [5.395, 8.51, 7.274], [6.852, 3.969, 9.195], [7.065, 1.534, 10.195], [4.651, 6.316, 9.924], [9.749, 0.4, 6.76], [2.838, 5.842, 6.416], [2.482, 2.835, 9.641], [7.906, 6.655, 10.914], [7.938, 9.893, 11.476], [6.639, 9.308, 8.009], [1.596, 1.596, 6.07], [10.478, 3.327, 11.45], [2.412, 4.269, 6.13], [4.724, 5.434, 12.455], [3.705, 4.127, 18.878], [9.667, 7.594, 5.767], [8.064, 9.692, 5.251], [3.208, 5.719, 9.527], [0.899, 9.18, 9.011], [7.376, 5.182, 8.261], [8.121, 6.106, 9.402], [8.624, 4.135, 14.252], [3.406, 4.139, 9.708], [4.986, 6.542, 21.913], [4.656, 8.292, 23.724], [3.507, 10.042, 23.298], [7.464, 4.792, 23.678], [4.047, 5.808, 16.357], [9.909, 8.295, 23.721], [7.507, 10.046, 21.718], [1.37, 3.014, 17.845], [0.843, 1.293, 22.192], [0.916, 8.66, 15.242], [6.1, 4.792, 22.199], [4.205, 2.483, 16.838], [3.51, 3.042, 23.296], [2.212, 4.798, 23.674], [9.03, 7.992, 15.911], [7.513, 6.536, 21.716], [0.845, 10.22, 17.841], [7.462, 10.175, 19.689], [4.983, 3.042, 21.905], [4.982, 10.045, 21.913], [10.234, 6.546, 21.908], [2.211, 1.293, 23.664], [9.908, 4.798, 23.724], [2.339, 9.723, 19.359], [0.732, 8.629, 20.011], [8.763, 6.543, 23.301], [6.098, 1.295, 22.203], [9.906, 1.288, 23.72], [8.761, 3.044, 23.306], [9.299, 3.205, 17.992], [2.258, 3.046, 21.712], [2.414, 2.813, 19.64], [3.066, 4.025, 16.678], [7.513, 3.043, 21.72], [5.164, 6.389, 18.602], [10.234, 3.047, 21.916], [3.553, 1.128, 19.289], [7.976, 3.924, 16.407], [10.228, 10.043, 21.903], [7.467, 8.292, 23.67], [10.513, 5.029, 18.344], [2.258, 10.04, 21.711], [2.262, 6.542, 21.711], [7.779, 3.208, 19.643], [7.073, 6.446, 19.584], [4.652, 1.297, 23.724], [7.414, 8.956, 16.801], [3.51, 6.542, 23.299], [1.272, 4.737, 20.056], [5.26, 1.546, 18.192], [3.022, 6.108, 19.382], [9.143, 7.566, 11.278], [9.423, 5.305, 16.602], [0.995, 1.313, 19.998], [0.849, 4.797, 22.197], [8.73, 5.062, 19.534], [2.214, 8.295, 23.668], [6.255, 1.449, 20.056], [3.289, 8.04, 19.587], [8.761, 10.042, 23.3], [7.464, 1.297, 23.679], [10.236, 1.4, 18.313], [6.52, 8.349, 20.124], [4.654, 4.788, 23.719], [0.847, 8.296, 22.193], [6.096, 8.294, 22.2], [10.078, 6.518, 14.13], [6.736, 2.994, 17.935], [6.313, 4.662, 20.152], [8.784, 9.127, 18.704], [6.305, 10.328, 17.962], [3.424, 3.964, 14.632], [7.484, 2.741, 13.824], [9.09, 6.809, 17.032], [1.946, 5.695, 17.765], [10.128, 6.993, 18.252], [8.883, 0.583, 17.023], [1.797, 9.832, 16.328], [3.12, 9.447, 17.34], [10.121, 8.332, 18.975], [1.308, 8.494, 12.232], [5.523, 6.424, 16.846], [9.286, 5.316, 13.202], [6.525, 5.177, 16.131], [7.625, 2.209, 15.386], [2.078, 0.707, 15.592], [7.551, 6.968, 17.694], [8.8, 1.325, 19.71], [4.523, 3.881, 13.293], [6.474, 7.268, 11.364], [5.732, 7.98, 16.195], [7.376, 10.089, 15.205], [1.405, 10.043, 12.27], [6.05, 3.435, 13.752]]}, "run_times": ["melt and quench of 2 cells with the learned potential PET-MAD, 64 runs (166 atoms): 1,975 to 5,824 s each on 4 vCPUs (AMD EPYC, Intel Xeon).", "r²SCAN relaxation, 127 runs (166 atoms): 112 to 1,187 s each on 16 vCPUs (AMD EPYC, Intel Xeon).", "HSE06 single point, 4 runs (166 atoms): 580 to 856 s each on 16 vCPUs (AMD EPYC, Intel Xeon)."]}